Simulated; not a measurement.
{"formula": "PdAuZn2", "space_group": "Pmma", "property": "Bader charges", "method": {"name": "r²SCAN, with Bader's analysis of the density", "program": "our DFT code", "known_error": "In our tests on over 100 crystals, our DFT code's and VASP's mean charges of an element differed by 0.01 e in the median, and by about 0.3 e at most, in perchlorates, where our DFT code's match a calculation with all the electrons."}, "notes": ["Sites are numbered by element in the order of the structure's list, and are given only where an element's atoms differ by 0.05 e or more.", "A Bader charge is not an oxidation state: in a salt it's usually smaller, and in an alloy it also counts how the atoms share the space.", "Our own script averages the atoms' charges, and gives any maximum of the density on a bond between two like atoms of a non-metal or metalloid to those atoms.", "Electrons between the atoms, as in an electride, count as an atom's unless the density has a maximum there.", "The values leave out spin–orbit coupling."], "structure": {"cell": {"a": 4.359, "b": 3.084, "c": 8.805}, "sites": [["Pd", "2e", 0.25, 0, 0.1246], ["Au", "2e", 0.25, 0, 0.6355], ["Zn", "2f", 0.25, 0.5, 0.3718], ["Zn", "2f", 0.25, 0.5, 0.8867]], "relaxed_in": "r²SCAN", "starting_structure": "a calculated one from the Alexandria database"}, "values": {"mean_charges_e": {"Pd": -0.46, "Au": -0.64, "Zn": 0.55}, "charges_of_unlike_sites_e": {"Zn1": 0.58, "Zn2": 0.52}, "mean_basin_volumes_Å3": {"Pd": 17.0, "Au": 19.7, "Zn": 11.3}}, "ground_state": {"method": "r²SCAN", "program": "our DFT code", "energy_above_hull_meV_per_atom": 12, "magnetic_order": "none"}, "run_times": {"this_property": ["Our DFT code, r²SCAN single point with Bader charges (8 atoms, 704 k-points): 81 s on 4 vCPUs (Intel Xeon)."]}}